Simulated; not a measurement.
{"formula": "Nb6MoPt", "space_group": "Pm-3", "property": "optical response and colour of a metal", "method": {"name": "r²SCAN", "program": "dft", "known_error": "In our tests on 21 metals, its reflectance near 633 nm missed the measured one by 4 percentage points in the median, but by 19 to 28 in copper, TiN and AuAl₂, and in an earlier test by 38 in VN."}, "notes": ["The spectrum is that of independent particles, without local fields or spin–orbit coupling. The free electrons' damping isn't calculated, but taken as 0.1 eV. The transitions between bands are smeared by 0.1 eV, and their lifetimes, which would smooth peaks and dips, are left out.", "A reflectance is a flat surface's at normal incidence, and the colour is that of its mirror reflection in daylight. They and ε are means over polarisations. The film is free-standing and has that mean ε, and the sunlight is AM1.5G. The sphere is far smaller than the wavelength, and a value for a range is a mean over photon energy.", "The lowest plasmon is taken as the first energy at which ε₁ rises through zero with an ε₂ under 2, or under 5 if that zero is sharp. The strongest peak of energy loss can lie far higher. Over 8 eV ε₁ often grazes zero, so the plasmon can be many eV wide, and another zero could have counted. Its energy hasn't been tested against measurement."], "values": {"unscreened_plasma_energy_of_free_electrons_eV": 4.2, "lowest_plasmon_eV": 15.28, "interband_onset_eV": null, "reflectance_percent": {"450 nm": 62, "550 nm": 67, "633 nm": 69, "650 nm": 69}, "permittivity_at_633_nm": {"ε1": -12, "ε2": 36}, "interband_ε2": {"0.5 eV": 103, "0.75 eV": 76, "1 eV": 71, "1.25 eV": 60, "1.5 eV": 42, "2 eV": 34, "3 eV": 18, "5 eV": 13}, "plasmonic_quality_−ε1/ε2_at_633_nm": 0.34, "colour_CIELAB": {"L*": 85, "a*": 1, "b*": 4, "C*": 4}, "sunlight_absorbed_by_an_opaque_piece_percent": 32, "daylight_through_a_10_nm_film_percent": 14, "absorption_of_a_small_sphere_in_water_um2_per_um3": {"400 to 700 nm": 11, "700 to 1350 nm": 2.8}, "mean_interband_ε2_from_800_to_2500_nm": 69}, "structure": {"cell": {"a": 5.19}, "sites": [["Nb", "6f", 0.2478, 0, 0.5], ["Mo", "1a", 0, 0, 0], ["Pt", "1b", 0.5, 0.5, 0.5]], "relaxed_in": "r²SCAN", "starting_structure": "a calculated one from the Alexandria database"}, "ground_state": {"method": "r²SCAN", "program": "dft", "energy_above_hull_meV_per_atom": 42, "magnetic_order": "none"}, "notes_on_the_results": {"notes": ["The mean ε₁ first rises through zero at 0.76 eV, but with an ε₂ of 80 that is too damped to count as a plasmon. The lowest zero that is sharp, or has little loss, is the plasmon at 15.28 eV.", "The mean ε₂ of the transitions between bands is already over 1 at 0.3 eV, the lowest energy that is looked at, so no onset is given. A clear window, in which it stays under 1 just above the plasmon, is looked for only where the plasmon lies under 5 eV.", "The absorption of a small sphere of it in water has no strong, clear peak between 0.5 and 5 eV, but rises to 41 μm² per μm³ by 5 eV. The sphere's plasmon needs ε₁ near −3.5 and a small ε₂."]}, "run_times": {"this_property": ["r²SCAN single point with independent-particle optics (8 atoms, 432 k-points, 139 bands, k·p interpolation between the k-points): 66 s on 4 vCPUs (Intel Xeon)."]}}